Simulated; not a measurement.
{"formula": "Cu2MgSiSeS3", "space_group": "Cm", "property": "surface energy and band edges", "of": {"face": "(1 1 -2)", "terminations": ["Cu, with S at 0.42 Å beneath it as cut", "Se, with Si at 0.47 Å beneath it as cut"]}, "method": {"name": "r²SCAN on a slab, with HSE06 for the band edges that are marked so", "program": "dft", "known_error": "In our tests on ten faces, ionisation energies were on average 0.4 eV off in HSE06 and 0.8 in r²SCAN, and up to 1.1 and 1.7 too low (MgO), and seven faces' affinities 0.3 and 0.4 eV off on average, and up to 0.9 and 1.2; the surface energy is untested."}, "notes": ["The band edges are the crystal's own, and leave out the face's states in the gap, which either side may hold.", "The cut breaks 3.8 Cu–S (2.29 Å), 3.8 Cu–Se (2.44 Å), 1.9 Mg–S (2.47 Å) and 1.9 Si–S (2.15 Å) bonds per nm², for the two new faces together.", "The slab's two sides differ, so its energy and stress are their means, and any pair of numbers is in the order of the terminations.", "The slab is bare and stoichiometric. A learned potential (PET-OMat) chose its cut and starting positions, from which r²SCAN relaxed it, with its middle held. A reconstruction may have been missed.", "The remaining notes are on the crystal's structure and ground state.", "r²SCAN puts Cu's and Ag's filled d levels too high, so such a compound's gap is typically 0.6 to 1.1 eV too narrow, and can close."], "caution": "Some of these results are doubtful; see the notes after them.", "values": {"mean_surface_energy_J_per_m2": 0.59, "ionisation_energy_eV": [5.18, 5.5], "electron_affinity_eV": [3.29, 3.61], "ionisation_energy_hse06_eV": [5.87, 6.08], "electron_affinity_hse06_eV": [3.18, 3.39], "empty_surface_states_below_conduction_bottom_eV": 0.65, "mean_tensile_surface_stress_averaged_over_directions_N_per_m": 0.3, "outer_atoms_move_out_from_slab_middle_A": [{"Cu": -0.83}, {"Se": 0.01}]}, "structure": {"cell": {"a": 7.73, "b": 7.718, "c": 6.441, "beta": 126.28}, "sites": [["Cu", "4b", 0, 0.236, 0], ["Mg", "2a", 0.4921, 0, 0.4727], ["Si", "2a", 0.9837, 0, 0.4826], ["Se", "2a", 0.3494, 0, 0.746], ["S", "2a", 0.8867, 0, 0.7336], ["S", "4b", 0.3639, 0.2769, 0.234]], "relaxed_in": "r²SCAN", "starting_structure": "a calculated one from the Open Quantum Materials Database", "slab": {"atoms": 48, "thickness_A": 17.5, "surface_cell": {"a": 5.46, "b": 10.09, "gamma": 105.4}}}, "ground_state": {"method": "r²SCAN", "program": "dft", "energy_above_hull_meV_per_atom": 15, "magnetic_order": "none"}, "notes_on_the_results": {"notes": ["Another cut of this face, which the learned potential puts about as low or lower, wasn't calculated to the end or failed a check."]}, "run_times": {"this_property": ["The learned potential PET-OMat, first guess at the structure, which DFT may not use (8 atoms): 9 s on 4 vCPUs (AMD EPYC).", "The learned potential PET-OMat, screening and relaxations of candidate slabs, 3 runs (at most 128 atoms): from 76 s (1 face) to 4.8 min (14 faces) on 16 vCPUs (AMD EPYC), summing to 7.6 min.", "r²SCAN single point, 15 runs: from 15 s (24 atoms, 16 k-points, cell with vacuum) to 5.2 min (96 atoms, 30 k-points, cell with vacuum) on 16 vCPUs (AMD EPYC), summing to 18 min.", "r²SCAN single point, 8 runs: from 11 s (8 atoms, 80 k-points) to 51 s (32 atoms, 6 k-points, cell with vacuum) on 4 vCPUs (AMD EPYC), summing to 3.4 min.", "r²SCAN relaxation in a fixed cell, 6 runs (cell with vacuum): from 22 s (24 atoms, 9 k-points, 5 steps) to 44 s (48 atoms, 6 k-points, 7 steps) on 16 vCPUs (AMD EPYC), summing to 3.0 min.", "r²SCAN single point with band energies, 3 runs (cell with vacuum): from 81 s (32 atoms, 16 k-points, bands at 38 k-points) to 1.7 min (48 atoms, 8 k-points, bands at 22 k-points) on 16 vCPUs (AMD EPYC), summing to 4.5 min.", "r²SCAN single point with band energies, 2 runs (8 atoms, bands at 1 k-point): 9 s (60 k-points) and 9 s (48 k-points) on 4 vCPUs (AMD EPYC).", "HSE06 single point with band energies (8 atoms, 60 k-points, bands at 3 k-points): 20 s on 16 vCPUs (AMD EPYC).", "HSE06 single point, 3 runs (cell with vacuum): from 6.8 min (24 atoms, 9 k-points) to 11 min (32 atoms, 6 k-points) on 16 vCPUs (AMD EPYC), summing to 28 min.", "Together these used 17 vCPU-hours.", "These runs were for 5 cuts of its faces together."]}}